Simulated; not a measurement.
{"formula": "AgInSbSe4", "space_group": "Imma", "property": "plasma frequency and Fermi velocity", "method": {"name": "r²SCAN+rVV10", "program": "The DFT code and BoltzTraP2 26.3.1", "known_error": "In our tests on 28 metals, its plasma frequencies missed the measured ones by 13% in the median and were mostly too high, most of all in the magnets Fe and FeSn, at 1.7 and 2.6 times the measured."}, "notes": ["BoltzTraP2 interpolated the bands from 102 irreducible k-points. The sums over the Fermi surface are at 300 K, without spin–orbit coupling. The plasma frequency is Drude's, unscreened. All electrons are taken to have one mean free path λ, which isn't calculated. Correlations that make electrons heavier are left out."], "values": {"plasma_frequency_eV": 2.06, "rms_fermi_velocity_1e5_m_per_s": 3.47, "resistivity_times_mean_free_path_1e-16_ohm_m2": 41.1, "lowest_plasma_frequency_eV": 1.9, "highest_plasma_frequency_eV": 2.2, "resistivity_times_mean_free_path_along_best_axis_1e-16_ohm_m2": 39.4, "resistivity_times_mean_free_path_along_worst_axis_1e-16_ohm_m2": 44.1}, "structure": {"cell": {"a": 7.919, "b": 7.985, "c": 11.614}, "sites": [["Ag", "4e", 0, 0.25, 0.6177], ["In", "4a", 0, 0, 0], ["Sb", "4c", 0.25, 0.25, 0.25], ["Se", "8h", 0, 0.0028, 0.2409], ["Se", "8i", 0.235, 0.25, 0.0111]], "relaxed_in": "r²SCAN+rVV10", "starting_structure": "a calculated one from the Alexandria database"}, "ground_state": {"method": "r²SCAN+rVV10", "program": "dft", "energy_above_hull_meV_per_atom": 38, "magnetic_order": "none"}, "notes_on_the_results": {"notes": ["The plasma frequency is 2.20 eV along a, 2.08 along b and 1.90 along c, with a root mean square of 2.06. On their own k-mesh, these sums have 0.35 states per eV and atom at the Fermi level.", "The resistivity times λ is 39.4 × 10⁻¹⁶ Ω m² along a, 40.1 along b and 44.1 along c, with a harmonic mean of 41.1."]}, "run_times": {"this_property": ["r²SCAN+rVV10 single point with band energies, 3 runs (14 atoms, 5×5×5 k-mesh): from 15 s (bands at 40 k-points) to 31 s (bands at 320 k-points) on 16 vCPUs (AMD EPYC), summing to 67 s.", "BoltzTraP2, band interpolation and Boltzmann transport, 2 runs (14 atoms, 3 bands): 2 s (40 irreducible k-points) and 2 s (102 irreducible k-points) on 4 vCPUs (AMD EPYC).", "Together these used 18 vCPU-minutes."]}}